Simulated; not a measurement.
{"formula": "BaCu2SnS4", "space_group": "P3_121", "property": "point defect", "of": {"defect": "Sb on Sn's site"}, "method": {"name": "HSE06 supercell at one k-point, with the atoms held where r²SCAN left them after a search in PBEsol, and corrected for its size", "program": "VASP 6.6.1, with our DFT code for the band gap and the permittivities, and pydefect 0.10.1 for the correction"}, "notes": ["Charges from +1 to −1 were calculated, in a supercell of 72 atoms whose images lie 11.1 Å apart. There, at one mean-value k-point, away from Γ, VASP relaxed twelve defect structures with PBEsol, and then, with r²SCAN, the best at each charge that the defect held. A relaxation stops, often at its first step in the second functional, once it is predicted to gain under 4 meV more in the first or 8 meV in the second, and that gain is counted. One that runs out of steps may have up to 50 meV left. The size correction (after Kumagai and Oba) uses a static permittivity of 11.2 to 11.8 by axis.", "Only the nearest neighbours are listed, so longer bonds may be left out.", "The remaining notes are on the crystal's structure and ground state.", "r²SCAN puts Cu's and Ag's filled d levels too high, so such a compound's gap is typically 0.6 to 1.1 eV too narrow, and can close."], "caution": "Some of these results are doubtful; see the notes after them.", "values": {"host_band_gap_eV": 1.6, "stable_charges": [1, 0, -1], "transition_levels": [{"charges": "+1/0", "above_valence_band_eV": 0.93, "below_conduction_band_eV": 0.67}, {"charges": "0/-1", "above_valence_band_eV": 1.03, "below_conduction_band_eV": 0.57}]}, "structure": {"cell": {"a": 6.389, "c": 15.718}, "sites": [["Ba", "3a", 0.4261, 0, "1/3"], ["Cu", "6c", 0.0635, 0.4321, 0.4214], ["Sn", "3b", 0.2945, 0, "5/6"], ["S", "6c", 0.0601, 0.5582, 0.0469], ["S", "6c", 0.1124, 0.7653, 0.502]], "relaxed_in": "r²SCAN", "starting_structure": "a calculated one from the Materials Project"}, "ground_state": {"method": "r²SCAN", "program": "our DFT code", "energy_above_hull_meV_per_atom": 0, "magnetic_order": "none"}, "notes_on_the_results": {"notes": ["VASP then ran HSE06 on three of the defect's structures and on the perfect cell, with the atoms held. Those are the states that were stable in r²SCAN or might become so, and the hybrid hasn't tested any other charge. The valence-band top is the perfect cell's highest level, moved by r²SCAN's step from its k-point to the true top, and the gap of 1.6 eV is HSE06's by our DFT code. These values leave out spin–orbit coupling, which narrows the ground state's gap by 0.02 eV.", "As the Fermi level rises through the gap, the defect's charge goes from +1 to 0, then −1. (+1/0) lies 0.93 eV above the valence-band top and 0.67 eV below the conduction-band bottom. (0/−1) lies 1.03 eV above the valence-band top and 0.57 eV below the conduction-band bottom.", "Counting from the valence-band top, the study from r²SCAN's energies, in the same gap, has (+1/0) at 0.88 eV; (0/−1) at 0.99 eV.", "At a charge of +1, it has 4 S at 2.43 Å, where Sn had 4 S at 2.43 Å. At a charge of 0, with one unpaired electron and 74% of the atoms' spin on four S and one Sb, it has 4 S at 2.53 Å, where Sn had 4 S at 2.43 Å. At a charge of −1, it has 3 S at 2.50 to 2.53 Å, where Sn had 4 S at 2.43 Å (of which 1 S is now 3.18 Å away), and lies 0.4 Å off the site, and one S atom has moved 1.1 Å away from the defect's site.", "The charge 0 is stable by only 0.05 eV, which is within this method's error, so it may not be stable at all."], "on_the_method": {"known_error": "Twenty donors' levels were 0.13 eV from measured ones on average, but the eight deeper than 0.1 eV were 0.3 off and the worst 1.2."}}, "run_times": {"this_property": ["Our DFT code, HSE06 single point with band energies (24 atoms, 36 k-points, bands at 1 k-point): 5.0 min on 16 vCPUs (AMD EPYC).", "Our DFT code, r²SCAN single point with band energies (24 atoms, 50 k-points, bands at 4 k-points): 34 s on 4 vCPUs (AMD EPYC).", "Our DFT code, r²SCAN DFPT Γ-point phonons, permittivity and Born charges with their ground state (24 atoms, 72 k-points, further k-points of its own for the field's response): 6.9 min on 16 vCPUs (Intel Xeon 6975P-C).", "pydefect, finite-size charge corrections, 19 runs: 2 to 4 s each on 4 vCPUs (AMD EPYC), summing to 49 s.", "Its runs, timed or not, include those on the perfect crystal, and the semilocal search for the defect's structures."]}}